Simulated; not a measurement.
{"formula": "C18H14ClN3O3", "space_group": "P-1", "property": "refractive index and optical absorption", "method": {"name": "r²SCAN+rVV10 by independent particles, moved to HSE06's gap, without excitons, local fields, phonons or spin–orbit coupling", "program": "dft", "known_error": "In our tests on three crystals of molecules or rare-gas atoms the refractive index was 6 to 9% too high, partly because their relaxed cells are denser than the measured ones."}, "notes": ["Local fields, which are strong in a molecule or a molecular ion, would lower the index most along its bonds, and can halve the birefringence, though they hardly changed a carbonate's.", "The onsets rest on HSE06's gap, which is too narrow in such crystals, and leave out excitons, which lower a real edge and so take back much of that error, or reverse it. In our two tests, that gap lay 0.3 and 0.4 eV above the measured edge of absorption.", "Coordinates of k are in the reciprocal axes of the conventional cell.", "The remaining notes are on the crystal's structure and ground state.", "In a crystal of molecules, the gap in r²SCAN+rVV10 was typically 35 to 45% narrower than by G₀W₀ in our tests."], "structure": {"cell": {"a": 8.229, "b": 8.814, "c": 11.682, "alpha": 75.8, "beta": 69.63, "gamma": 77.71}, "sites": [["C", "2i", 0.0158, 0.0446, 0.3481], ["C", "2i", 0.0616, 0.0833, 0.6461], ["C", "2i", 0.0878, 0.8084, 0.64], ["C", "2i", 0.1831, 0.2367, 0.3407], ["C", "2i", 0.1783, 0.0992, 0.9327], ["C", "2i", 0.1779, 0.2607, 0.8941], ["C", "2i", 0.2001, 0.0626, 0.333], ["C", "2i", 0.2346, 0.0219, 0.0337], ["C", "2i", 0.2405, 0.0601, 0.632], ["C", "2i", 0.2396, 0.3403, 0.9561], ["C", "2i", 0.2649, 0.7829, 0.626], ["C", "2i", 0.2932, 0.1004, 0.0982], ["C", "2i", 0.2988, 0.2622, 0.0556], ["C", "2i", 0.2956, 0.7736, 0.1543], ["C", "2i", 0.3398, 0.912, 0.6231], ["C", "2i", 0.3412, 0.0153, 0.2131], ["C", "2i", 0.3635, 0.8389, 0.2201], ["C", "2i", 0.4416, 0.7344, 0.303], ["H", "2i", 0.0114, 0.7991, 0.3506], ["H", "2i", 0.0411, 0.5905, 0.6175], ["H", "2i", 0.1345, 0.3229, 0.8153], ["H", "2i", 0.1353, 0.0321, 0.885], ["H", "2i", 0.2223, 0.409, 0.4738], ["H", "2i", 0.2432, 0.9929, 0.4117], ["H", "2i", 0.2482, 0.5891, 0.1037], ["H", "2i", 0.3022, 0.1595, 0.6264], ["H", "2i", 0.2996, 0.4257, 0.5717], ["H", "2i", 0.3429, 0.6684, 0.6165], ["H", "2i", 0.3512, 0.3252, 0.1006], ["H", "2i", 0.3192, 0.5355, 0.2342], ["H", "2i", 0.4638, 0.05, 0.2089], ["H", "2i", 0.4783, 0.8949, 0.612], ["O", "2i", 0.1887, 0.4383, 0.5548], ["O", "2i", 0.2268, 0.8615, 0.0659], ["O", "2i", 0.3016, 0.3071, 0.3349], ["N", "2i", 0.0146, 0.3016, 0.3561], ["N", "2i", 0.2854, 0.6207, 0.1673], ["N", "2i", 0.4916, 0.3554, 0.6299], ["Cl", "2i", 0.2441, 0.5426, 0.9056]], "relaxed_in": "r²SCAN+rVV10", "starting_structure": "a measured one from the Crystallography Open Database"}, "values": {"refractive_index_at_long_wavelengths": 1.8, "electronic_permittivity": 3.24, "refractive_index_at_589_nm": 1.85, "refractive_index_at_589_nm_by_polarisation": {"at 47° from c": 1.64, "at 53° from a": 1.93, "at 31° from b": 1.96}, "birefringence_at_long_wavelengths": 0.283, "birefringence_at_589_nm": 0.319, "abbe_number": 22, "onset_of_direct_absorption_at_1_per_μm_eV": 4.24, "onset_above_band_gap_eV": 0.06, "onset_of_direct_absorption_at_10_per_μm_eV": 4.51, "direct_absorption_at_589_nm_per_μm": 0, "efficiency_of_an_ideal_solar_cell_0.5_μm_thick_by_direct_absorption_percent": 0.0}, "ground_state": {"method": "r²SCAN+rVV10", "program": "dft", "energy_above_hull_meV_per_atom": 249, "magnetic_order": "none"}, "notes_on_the_results": {"notes": ["Every transition is moved up by 0.82 eV, which makes the least direct gap 4.18 eV, as in HSE06. That is also its band gap.", "The transition across r²SCAN+rVV10's least direct gap, at the zone-boundary point k = (0, 0.5, 0), is weak: its Kane energy 2|p|²/m is 0.12 eV, as a mean over polarisations. The first transition at that point whose mean Kane energy is 1 eV or more lies 0.60 eV higher.", "Some polarisation reaches 1 per μm at 4.18 eV, and at 4.44 eV all of them do, a spread of 0.26 eV. The first polarisation lies at 34° from a and the last at 43° from b, 86° apart.", "Up to 11 eV, the mean ε₂, smoothed by 0.1 eV, has peaks of 5.4 at 5.4 eV, 3.9 at 6.1 eV, 1.3 at 7.1 eV and 1.9 at 8.7 eV.", "The remaining notes are on the crystal's structure and ground state.", "Its volume ends 8% smaller than in the measured structure from which it began. The calculation leaves out thermal and zero-point expansion."]}, "run_times": {"this_property": ["HSE06 single point with band energies (78 atoms, 12 k-points, bands at 6 k-points): 1.9 min on 32 vCPUs (Intel Xeon).", "r²SCAN+rVV10 single point with independent-particle optics (78 atoms, 24 k-points, 312 bands, k·p interpolation between the k-points): 92 s on 16 vCPUs (Intel Xeon).", "r²SCAN+rVV10 single point with independent-particle optics (78 atoms, 24 k-points, 1 k-point for the optics, 108 empty bands): 37 s on 16 vCPUs (AMD EPYC).", "Together these used 94 vCPU-minutes."]}}